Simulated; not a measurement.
{"formula": "AgBr", "space_group": "Fm-3m", "property": "the thermal expansion, the Grüneisen parameter, and the volume and bulk modulus when warm", "method": {"name": "quasi-harmonic phonons, starting from the crystal as relaxed in r²SCAN", "program": "The DFT code; the learned potential PET-OMAD; the learned potential PET-MAD; the learned potential PET-OMat", "settings": {"functional": "r2SCAN", "axes": false}, "run_in": "r²SCAN", "by_quantity": ["bulk modulus: r²SCAN, Reuss's bound at 300 K", "Grüneisen parameter, linear thermal expansion: r²SCAN, quasi-harmonic to first order, at 300 K", "heat capacity: r²SCAN, quasi-harmonic to first order, at constant pressure, with the electrons' part, if any, at 300 K"], "in_general": "Phonons at a few wavevectors are calculated with the crystal pulled and pushed, after relaxing it in the chosen functional. Grüneisen's relation gives the expansion, at the volume of 0 K. Further anharmonicity and magnetic disorder are left out. For 50 simple crystals at 300 K, PBEsol and r²SCAN were typically 5–10% off measurement, and one time in ten a quarter off (Adachi, 2009; Corruccini and Gniewek, 1961; others). The DFT code gives the forces and stresses. Our own scripts take the compliance and the phonons by finite differences, and sum over the modes. Learned potentials, on structures that they relaxed, usually guide the choice of wavevectors and swelling.", "caveats": ["Learned potentials only chose its wavevectors and screened its stability.", "Here the full approximation takes each frequency as a straight line in the strain. In our test on seven cubic crystals, a fifth to a third of its rise over the first-order value came from that simplification.", "This first-order formula was chosen here over the full quasi-harmonic one because it matched measured expansions better, and this crystal may have been among those compared."]}, "caution": "Some of these results are doubtful; see the notes after them.", "values": {"mean_linear_thermal_expansion_at_300_K_by_r²SCAN_in_10⁻⁶/K": 30.4, "mean_linear_thermal_expansion_from_300_to_1000_K_by_r²SCAN_in_10⁻⁶/K": null, "mean_Grüneisen_parameter_at_300_K_by_r²SCAN": 2.41, "thermal_pressure_coefficient_at_300_K_by_r²SCAN_in_MPa/K": 4.05, "Reuss_bulk_modulus_at_300_K_by_r²SCAN_in_GPa": "39.8 (and 45.5 at 0 K without vibrations)", "heat_capacity_at_constant_pressure_at_300_K_by_r²SCAN_in_J/(K·mol_of_atoms)": 26.3, "volume_at_300_K_with_vibrations_by_r²SCAN_in_Å³_per_atom": "24.89 (and 24.20 without them)", "mean_linear_thermal_expansion_at_300_K_in_the_full_quasi-harmonic_approximation_by_r²SCAN_in_10⁻⁶/K": null, "share_of_the_positive_part_of_the_expansion_at_300_K_that_modes_with_a_negative_Grüneisen_parameter_cancel_by_r²SCAN_in_%": 4}, "structure": {"cell": {"a": 5.785}, "sites": [["Ag", "4a", 0, 0, 0], ["Br", "4b", 0.5, 0.5, 0.5]], "relaxed_in": "r²SCAN", "starting_structure": "a measured one from the Crystallography Open Database"}, "notes_on_the_results": {"notes": ["Thermal expansion, quasi-harmonic to first order, in the DFT code with r²SCAN. The phonons are frozen waves at 5 special wavevectors, in supercells of up to 8 atoms, with the crystal pulled and pushed by up to 0.8%. The wavevectors were chosen by the learned potentials PET-OMAD and PET-OMat, which give 30.9 and 51.8 × 10⁻⁶/K for the mean coefficient, on structures that the potentials relaxed and DFT didn't. In our tests such a set typically missed a denser one's mean coefficient by 1%, and one time in ten by 4%.", "At 300 K the mean linear coefficient is 30.4 × 10⁻⁶/K. The mean coefficient is 27.4 at 100 K, 29.9 at 200 K, 30.6 at 400 K and 30.7 at 500 K. By 700 K its mean length has changed by over 1.7%, beyond which this first-order theory isn't trusted. At face value, and if the crystal stays solid, it gives 30.7 at 700 K, 30.8 at 1000 K, 30.8 at 1300 K and an average of 30.7 from 300 to 1000 K, which isn't counted as a result. The modes and the stiffness are kept as at 0 K, so a real crystal's coefficient usually rises further when hot.", "At 300 K the coefficient is the mean Grüneisen parameter, 2.41, times the heat capacity, 1.68 J/(K cm³), over three times the bulk modulus, 44.4 GPa by Reuss's bound, all at the volume that zero-point motion gives at 0 K. The first two multiply to the thermal pressure coefficient, by which the pressure rises at fixed volume: 4.05 MPa/K. The full quasi-harmonic approximation, which lets the crystal soften as it swells, gives 44.6 × 10⁻⁶/K, which differs by over 15%, and so isn't counted as a result. In our test on alkali halides it was, in PBEsol, 30 to 60% above measurement, and in r²SCAN 10 to 25%, while the first-order value was within 10% in both. Here the full approximation takes each frequency as a straight line in the strain. In our test on seven cubic crystals, a fifth to a third of its rise over the first-order value came from that simplification.", "The lowest third of the modes, at 39 cm⁻¹ on average and with 65% of their kinetic energy on Ag, have a Grüneisen parameter of 1.76, and add 7.5 × 10⁻⁶/K to the mean coefficient. For the middle third (74 cm⁻¹, 66% on Ag) those are 2.74 and 11.5, and for the highest (111 cm⁻¹, 81% on Br) 2.73 and 11.4. In our test, a finer set of wavevectors typically moved such a parameter by under 0.1, but by up to 0.4, and a frequency by up to 6%. Modes with a negative Grüneisen parameter cancel 4% of what the rest adds.", "Zero-point motion changes the static crystal's volume by +0.53%, and warming to 300 K by a further +2.30%, which makes 24.89 Å³ per atom. That takes the bulk modulus from the static crystal's 45.5 GPa to 39.8. The heat capacity at 300 K is 24.6 J/(K·mol of atoms) at constant volume, and 26.3 at constant pressure.", "The calculated modes' frequencies follow, in cm⁻¹ at the volume of 0 K, with each one's Grüneisen parameter under an even pressure in brackets. At q = (1/4, 1/4, 1/4), which stands for 12.5% of the zone: 2 × 31 (4.41), 65 (1.73), 2 × 73 (4.36), 128 (1.70). At q = (1/2, 0, 0), which stands for 12.5% of the zone: 2 × 24 (−1.26), 75 (2.97), 2 × 94 (3.65), 108 (1.57). At q = (3/4, 1/4, 1/4), which stands for 37.5% of the zone: 39 (1.30), 52 (2.03), 65 (0.72), 87 (3.89), 97 (3.52), 125 (2.23). At q = (1/2, 1/2, 0), which stands for 25.0% of the zone: 35 (−0.55), 45 (6.80), 62 (3.52), 82 (2.20), 106 (3.22), 117 (1.77). At W, which stands for 12.5% of the zone: 2 × 40 (−0.30), 71 (2.59), 91 (2.58), 2 × 117 (2.92). Here q is in the reciprocal axes of the conventional cell.", "In DFT the crystal is stable at the wavevectors that were calculated, near the volume that zero-point motion gives it, and hasn't been tested elsewhere. It is stable throughout the zone in the learned potentials PET-OMAD, PET-MAD and PET-OMat, on structures that the potentials relaxed and DFT didn't. Left out are defects, melting and other changes of phase, and any anharmonicity beyond the modes' shift with strain."], "on_the_method": {"caveats": ["The wavevectors were chosen by the learned potentials PET-OMAD and PET-OMat, which give 30.9 and 51.8 × 10⁻⁶/K for the mean coefficient, on structures that the potentials relaxed and DFT didn't. In our tests such a set typically missed a denser one's mean coefficient by 1%, and one time in ten by 4%.", "The full quasi-harmonic approximation, which lets the crystal soften as it swells and here, as a simplification, takes each frequency as a straight line in the strain, gives 44.6 × 10⁻⁶/K, which differs by over 15%, and so isn't counted as a result. In our test on alkali halides it was, in PBEsol, 30 to 60% above measurement, and in r²SCAN 10 to 25%, while the first-order value was within 10% in both.", "For the middle third (74 cm⁻¹, 66% on Ag) those are 2.74 and 11.5, and for the highest (111 cm⁻¹, 81% on Br) 2.73 and 11.4. In our test, a finer set of wavevectors typically moved such a parameter by under 0.1, but by up to 0.4, and a frequency by up to 6%."]}}, "run_times": {"this_calculation": ["The learned potential PET-OMAD, relaxation, and quasi-harmonic phonons in supercells (2-atom unit cell): 22 s on 4 vCPUs (AMD EPYC).", "The learned potential PET-MAD, relaxation, and quasi-harmonic phonons in supercells (2-atom unit cell): 39 s on 4 vCPUs (AMD EPYC).", "The learned potential PET-OMat, relaxation, and quasi-harmonic phonons in supercells (2-atom unit cell): 27 s on 4 vCPUs (AMD EPYC).", "r²SCAN single point, 18 runs: from 1 s (2 atoms, 432 k-points) to 35 s (8 atoms, 128 k-points) on 4 vCPUs (Intel Xeon), summing to 5.8 min.", "Together these used 29 vCPU-minutes."]}}